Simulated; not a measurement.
{"formula": "FeScF5", "space_group": "P2_1/c", "property": "electric field gradients and quadrupole couplings", "method": {"name": "r²SCAN+U (U = 2.5 eV on Fe)", "program": "dft", "known_error": "In our tests on 74 crystals, none a known magnet or with a U, 83 quadrupole couplings lay typically 10% from the measured ones, but small ones can be far off, and in four salts with nearly degenerate d orbitals Fe's Mössbauer splittings were mostly 1.6 to 3 times too large."}, "notes": ["The gradients are for atoms at rest. Vzz is the tensor's principal value of largest size. A coupling is the size of eQVzz/h, for the isotope's tabulated quadrupole moment Q (Stone, IAEA, INDC(NDS)-0833, 2021). A site's number counts its element's sites in the structure's order.", "The gradients are those of the magnetic state, whose order, uneven filling of the orbitals or slight distortion can give a site a gradient or an asymmetry that the structure's symmetry forbids. Where it makes a site's atoms differ, the largest is given. An NQR line leaves out the hyperfine field of that order, which would split it.", "The remaining notes are on the crystal's structure and ground state.", "In our tests on five chlorides and bromides, the gap in r²SCAN with a U was up to 1.5 eV too narrow. We have tested no fluoride, whose gap may be several eV too narrow.", "r²SCAN+U can choose the wrong magnetic order, or give one to a crystal that really has none."], "caution": "The crystal's structure or ground state is in some doubt; see the notes after the results.", "structure": {"cell": {"a": 5.384, "b": 10.018, "c": 7.849, "beta": 108.1}, "sites": [["Fe", "4e", 0.0072, 0.0018, 0.2865], ["Sc", "4e", 0.4154, 0.2411, 0.1258], ["F", "4e", 0.1313, 0.1098, 0.1065], ["F", "4e", 0.153, 0.1069, 0.5296], ["F", "4e", 0.2843, 0.6303, 0.8361], ["F", "4e", 0.3268, 0.5951, 0.2847], ["F", "4e", 0.3841, 0.2059, 0.8675]], "relaxed_in": "r²SCAN+U (U = 2.5 eV on Fe)", "starting_structure": "a calculated one from the Alexandria database"}, "values": {"sites": {"Fe": {"Vzz_1e21_V_per_m2": 13.2, "asymmetry": 0.68}, "Sc": {"Vzz_1e21_V_per_m2": -1.18, "asymmetry": 0.78, "Vzz_axis": "towards a neighbouring F", "isotope": "45Sc", "quadrupole_coupling_size_MHz": 6.28, "highest_NQR_line_MHz": 1.26}, "F1": {"Vzz_1e21_V_per_m2": 5.86, "asymmetry": 0.35}, "F2": {"Vzz_1e21_V_per_m2": -5.18, "asymmetry": 0.42}, "F3": {"Vzz_1e21_V_per_m2": 7.76, "asymmetry": 0.11}, "F4": {"Vzz_1e21_V_per_m2": 7.43, "asymmetry": 0.14}, "F5": {"Vzz_1e21_V_per_m2": 4.83, "asymmetry": 0.45}}}, "ground_state": {"method": "r²SCAN+U", "program": "dft", "energy_above_hull_meV_per_atom": 54, "magnetic_order": "antiferromagnetic", "kind_of_order_is_decided_in_this_method": false}, "notes_on_the_results": {"notes": ["The remaining notes are on the crystal's structure and ground state.", "The magnetic order is undecided, since the lowest states are too close to rank with confidence.", "The electrons with a U may settle in several states, and this is the lowest that a search found in this cell."]}, "run_times": {"this_property": ["r²SCAN+U single point with electric field gradients (28 atoms, 108 k-points, spin-polarised): 70 s on 16 vCPUs (AMD EPYC)."]}}